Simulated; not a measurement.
{"formula": "Ti4Nb2Ge3N3", "space_group": "C2/c", "property": "Bader charges", "method": {"name": "r²SCAN, with Bader's analysis of the density", "program": "our DFT code", "known_error": "In our tests on over 100 crystals, our DFT code's and VASP's mean charges of an element differed by 0.01 e in the median, and by about 0.3 e at most, in perchlorates, where our DFT code's match a calculation with all the electrons."}, "notes": ["A Bader charge is not an oxidation state: in a salt it's usually smaller, and in an alloy it also counts how the atoms share the space.", "Our own script averages the atoms' charges, and gives any maximum of the density on a bond between two like atoms of a non-metal or metalloid to those atoms.", "Electrons between the atoms, as in an electride, count as an atom's unless the density has a maximum there."], "structure": {"cell": {"a": 9.355, "b": 5.421, "c": 12.934, "beta": 103.9}, "sites": [["Ti", "8f", 0.1123, 0.0887, 0.0876], ["Ti", "8f", 0.2236, 0.0807, 0.4124], ["Nb", "8f", 0.05, 0.4202, 0.9092], ["Ge", "4e", 0, 0.925, 0.25], ["Ge", "8f", 0.1718, 0.4109, 0.2511], ["N", "4c", 0.25, 0.25, 0], ["N", "8f", 0.0889, 0.2331, 0.5001]], "relaxed_in": "r²SCAN", "starting_structure": "a calculated one from the Open Quantum Materials Database"}, "values": {"mean_charges_e": {"Ti": 1.52, "Nb": 1.26, "Ge": -1.02, "N": -1.84}, "mean_basin_volumes_Å3": {"Ti": 9.2, "Nb": 13.6, "Ge": 20.7, "N": 11.0}}, "ground_state": {"method": "r²SCAN", "program": "our DFT code", "energy_above_hull_meV_per_atom": 125, "magnetic_order": "none"}, "run_times": {"this_property": ["Our DFT code, r²SCAN single point with Bader charges (24 atoms, 288 k-points): 50 s on 16 vCPUs (Intel Xeon)."]}}